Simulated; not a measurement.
{"series": "infrared bands: dissociative adsorption, as the crystal changes (reaction: BH₃(g) → BH₂* + H*; face: (110); cover of the other sites: H; site: two bonded surface atoms)", "what_changes": "the crystal", "about": "These values are gathered from the members' own records, and the series may have further members that aren't given here. A pair of members is compared in the methods that have both. The methods disagree on it if two put it in opposite orders, each by more than any stated margin, and it's otherwise too close to tell if one is within that margin. Signs are counted likewise. A percentage is null where the mean size is within the margin. Agreement between methods doesn't show that they're right.", "quantities": [{"quantity": "the harmonic wavenumber of the mean M–H stretch of MH₂, after the step, in cm⁻¹", "methods_and_checks": ["Plane-wave PAW DFT on slabs in VASP 6.6.1, with each method's force constants at its own minimum, for the atoms around the named group alone. In the quantity's name, M stands for an added group's central atom, A for one of the face's own atoms other than C, N, O or a chalcogen, and Hal for a halogen. A mean is over r²SCAN+rVV10's modes of that motion, by our code's assignment, whatever their phase or intensity, so neither it nor a highest mode need be where a member's band peaks. The other methods' modes are matched to those. Anharmonicity, which these values lack, lowers a stretch of H by about 4%, or more if it's hydrogen-bonded. Against 31 measured bands of groups on semiconductors, r²SCAN+rVV10's wavenumbers (with anharmonicity for stretches of H, and otherwise harmonic) are a median 0.6% off, or 12 cm⁻¹, with 12 too high. 30 are within 6%, and the worst is 7% off. Of 23 differences of 20 cm⁻¹ or more between like bands, 23 have the right sign, and their median error is 30%. That passed our marks, which were a median of 2.5%, nine in ten within 6%, four signs in five, and differences to 50%."], "members": [{"member": "Ge, at two bonded surface atoms (bare Ge and bare Ge)", "note": "Here it's the mean B–H stretch of BH₂ on Ge.", "r²SCAN+rVV10": 2625.0, "rev-vdW-DF2": 2569.0}, {"member": "Si, at two bonded surface atoms (bare Si and bare Si)", "note": "Here it's the mean B–H stretch of BH₂ on Si.", "r²SCAN+rVV10": 2614.0, "rev-vdW-DF2": 2554.0}], "agreement": {"margin": 10.0, "rev-vdW-DF2 against r²SCAN+rVV10": {"on_each_member's_sign": {"agree": 2, "disagree": 0}, "on_each_pair's_order": {"agree": 1, "disagree": 0}, "mean_difference": -58.0, "mean_absolute_difference_as_percent_of_the_mean_size": 2.2, "mean_absolute_difference_in_changes_between_members_as_percent_of_their_mean_size": 36.4}}}, {"quantity": "the harmonic wavenumber of the mean scissor of MH₂, after the step, in cm⁻¹", "methods_and_checks": ["Plane-wave PAW DFT on slabs in VASP 6.6.1, with each method's force constants at its own minimum, for the atoms around the named group alone. In the quantity's name, M stands for an added group's central atom, A for one of the face's own atoms other than C, N, O or a chalcogen, and Hal for a halogen. A mean is over r²SCAN+rVV10's modes of that motion, by our code's assignment, whatever their phase or intensity, so neither it nor a highest mode need be where a member's band peaks. The other methods' modes are matched to those. Anharmonicity, which these values lack, lowers a stretch of H by about 4%, or more if it's hydrogen-bonded. Against 31 measured bands of groups on semiconductors, r²SCAN+rVV10's wavenumbers (with anharmonicity for stretches of H, and otherwise harmonic) are a median 0.6% off, or 12 cm⁻¹, with 12 too high. 30 are within 6%, and the worst is 7% off. Of 23 differences of 20 cm⁻¹ or more between like bands, 23 have the right sign, and their median error is 30%. That passed our marks, which were a median of 2.5%, nine in ten within 6%, four signs in five, and differences to 50%."], "members": [{"member": "Ge, at two bonded surface atoms (bare Ge and bare Ge)", "note": "Here it's the mean scissor of BH₂ on Ge.", "r²SCAN+rVV10": 1117.0, "rev-vdW-DF2": 1076.0}, {"member": "Si, at two bonded surface atoms (bare Si and bare Si)", "note": "Here it's the mean scissor of BH₂ on Si.", "r²SCAN+rVV10": 1128.0, "rev-vdW-DF2": 1097.0}], "agreement": {"margin": 10.0, "rev-vdW-DF2 against r²SCAN+rVV10": {"on_each_member's_sign": {"agree": 2, "disagree": 0}, "on_each_pair's_order": {"agree": 1, "disagree": 0}, "mean_difference": -36.0, "mean_absolute_difference_as_percent_of_the_mean_size": 3.2, "mean_absolute_difference_in_changes_between_members_as_percent_of_their_mean_size": 90.9}}}]}